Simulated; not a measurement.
{"material": "amorphous SiO₂/largely crystalline HfO₂ with an oxide layer of 75% Nb and 25% Ga", "family": "dipole layers between amorphous silica and largely crystalline hafnia", "design": {"dopant": "Ga", "codopant": "Nb", "share": 75}, "added_cations_1e14_per_cm2": {"Ga": 1.81, "Nb": 5.44}, "method": "Learned potentials made this structure. NEP89 quenched the two films, and PET-MAD relaxed them, and then, with every mass set to 25 u, melted the middle of the stack at 5000 K, held it at 3200 K for 4.5 ps, cooled it to 1400 K in 9 ps and then to 100 K, and relaxed it. r²SCAN at 500 eV (PAW, Γ point, dipole correction) then relaxed it for up to 12 steps, towards 0.12 eV/Å. Atoms tagged 0 stayed where the potentials put them, and those tagged 2 moved as one body. The undoped stacks' and crystalline oxides' values were calculated beforehand in the DFT code, with the same PAW files. A threshold shift is the vacuum step of a blank, which is the same stack with a layer of HfO₂, less this stack's.", "check_against_measurements": "This method missed its check: for six elements, differences between mean shifts were 0.32 V off, where 0.25 was allowed and predicting no change gives 0.44. That supports a large change's direction, and not its size. The other quantities are unchecked. No measured shift was compared for Ga. No measured shift was compared for Nb.", "limits": "There is no silicon channel, gate metal or fixed charge, and the layer was put at the interface by hand. The potentials have no explicit long-range electrostatics. PET-MAD's energies favour large dipoles more than r²SCAN's do, so it probably exaggerates differences between layers. The slab's free faces can set its gap. The melt's height is fixed by an assumed volume for each oxide, which the added thickness mostly repeats.", "note": "This is one small glass. Its step scatters from glass to glass by 0.6 to 1.2 V, depending on the layer, so only the mean of many is a prediction. A state's shares are as the DFT code divides it among the atoms, and another division would give other shares.", "zero_of_the_shifts": "The blank only adds HfO₂ to HfO₂, which should shift nothing, yet its vacuum step lies 0.26 ± 0.05 V from that of the stack with no layer, for an unknown cause. So the zero of these shifts is unsure by about that much, and those from the blank were mostly more negative than the measured ones. This layer's mean shift is negative from the blank and positive from the stack with no layer, so the calculation doesn't show which way it moves a threshold.", "threshold_shift_of_all_cells_V": {"mean": -0.053, "standard_error": 0.064, "cells": 125, "mean_from_the_stack_with_no_layer": 0.201}, "r2SCAN": {"vacuum_step_hafnia_less_silica_eV": -1.278, "slab_gap_eV": 2.987, "highest_filled_state_shares": {"O": 0.96, "Si": 0.0, "Hf": 0.04, "Nb": 0.0, "Ga": 0.0}, "lowest_empty_state_shares": {"O": 0.29, "Si": 0.0, "Hf": 0.02, "Nb": 0.66, "Ga": 0.02}, "threshold_shift_V": 0.002, "largest_force_left_eV_per_angstrom": 0.194, "dopants": {"Ga": {"effective_coordination_number": 4.13, "oxygen_bond_angstrom": 1.878, "share_of_its_oxygens_on_Si": 0.22, "share_of_its_oxygens_on_Hf": 0.56}, "Nb": {"effective_coordination_number": 5.09, "oxygen_bond_angstrom": 1.952, "share_of_its_oxygens_on_Si": 0.17, "share_of_its_oxygens_on_Hf": 0.58}}, "Si_O_Si_bridges": 44, "oxygens_on_one_Si": 8, "O_O_bonds": 0}, "structure_from_the_learned_potentials": {"cell_angstrom": [10.5, 10.5, 30.0], "elements": "O O O O O O Si O Si Si Si O O O O O Si Si Si O O O O O O Si Si Si O O O Si O O O O Si O O O O Si O O O O Si Si O O Si Si O O Si O O O O O Si Si Si Si O O O Si O O O Si O O Hf O O Hf Hf Hf O O O Hf O O O O Hf O O O Hf O O Hf O O O O Hf O Hf O O Hf O O O O O O Hf Hf Hf O Hf Hf O O O Hf Hf O Hf O O O Hf O Hf O O O O O O O O Hf Hf O O Hf O O O O O O O Nb O O O O Nb O O O Nb Nb O Nb Ga O Nb O Ga O", "tags": "01000110010010111010110110011101111010000110111101110000110000011010101022221112112112212212212122211122122221112211111112221112121121212122221111111111111111111111111111", "positions_angstrom": [[2.609, 7.785, 8.535], [6.334, 6.379, 12.235], [5.663, 5.964, 8.752], [4.306, 8.141, 6.586], [8.296, 1.01, 6.423], [6.144, 8.644, 10.658], [8.642, 1.261, 11.702], [8.242, 5.737, 7.747], [5.286, 4.387, 8.685], [9.588, 3.94, 12.034], [10.488, 8.053, 6.7], [6.395, 3.799, 7.676], [1.066, 3.801, 16.389], [2.153, 3.563, 5.966], [5.552, 3.34, 9.917], [1.316, 9.889, 9.538], [1.976, 4.617, 12.094], [8.825, 5.439, 6.26], [1.285, 8.283, 9.339], [3.838, 4.085, 8.023], [0.469, 4.461, 12.704], [2.679, 8.578, 13.102], [0.274, 1.742, 6.256], [7.767, 1.999, 10.546], [3.739, 9.56, 11.087], [6.728, 1.001, 6.753], [0.624, 3.317, 6.501], [3.815, 9.644, 12.709], [7.788, 6.866, 10.057], [9.711, 0.237, 11.015], [6.477, 1.127, 8.381], [6.328, 1.885, 9.824], [2.392, 5.88, 17.614], [5.505, 0.779, 10.662], [5.668, 4.162, 13.386], [6.797, 8.0, 7.771], [0.707, 3.531, 9.674], [1.538, 8.068, 6.182], [9.853, 0.628, 8.451], [2.889, 5.972, 6.511], [6.051, 10.086, 6.329], [1.635, 7.564, 12.385], [0.98, 1.96, 9.995], [4.785, 4.361, 5.607], [3.624, 0.551, 13.425], [1.896, 4.326, 10.476], [4.184, 3.97, 14.023], [0.232, 0.547, 9.784], [9.567, 6.902, 5.962], [9.823, 4.016, 10.406], [5.086, 9.776, 10.23], [7.077, 7.54, 11.371], [9.976, 4.324, 5.931], [4.895, 9.647, 8.651], [7.15, 6.618, 8.564], [6.222, 2.207, 5.77], [2.838, 1.942, 17.181], [1.162, 7.717, 10.84], [7.487, 4.775, 5.497], [0.604, 3.731, 8.055], [3.409, 4.463, 6.489], [5.507, 8.925, 7.333], [6.265, 3.812, 6.056], [6.893, 5.228, 13.257], [4.193, 2.736, 15.131], [0.049, 7.833, 8.352], [9.471, 2.393, 12.48], [2.859, 7.511, 6.951], [8.25, 4.687, 12.529], [9.984, 9.557, 6.351], [7.682, 0.553, 12.781], [9.77, 0.587, 6.844], [8.826, 3.57, 22.489], [1.833, 8.821, 22.495], [7.076, 10.234, 22.974], [3.576, 1.175, 24.503], [0.465, 2.266, 20.125], [2.82, 5.887, 19.546], [2.344, 2.739, 20.654], [5.328, 2.322, 24.077], [0.135, 9.333, 17.331], [8.244, 1.768, 16.645], [3.582, 8.866, 24.454], [8.714, 9.082, 20.259], [5.646, 7.578, 17.178], [1.829, 6.099, 22.686], [7.079, 6.425, 24.498], [6.829, 2.123, 20.23], [7.078, 4.984, 22.972], [1.829, 3.571, 22.491], [7.267, 5.682, 14.768], [5.331, 3.568, 22.49], [3.578, 10.234, 22.977], [4.764, 5.416, 19.029], [8.828, 8.819, 22.492], [0.242, 3.362, 18.161], [0.08, 6.425, 24.5], [5.327, 0.847, 22.688], [7.078, 1.176, 24.498], [3.624, 5.066, 15.079], [2.92, 4.061, 16.665], [10.181, 10.359, 20.916], [8.827, 2.322, 24.074], [3.58, 3.617, 24.448], [3.975, 7.432, 20.236], [1.83, 7.57, 24.078], [1.829, 0.849, 22.687], [0.078, 1.177, 24.501], [3.58, 6.423, 24.499], [3.611, 10.244, 20.898], [9.508, 7.332, 16.127], [3.5, 4.495, 20.944], [0.078, 10.236, 22.976], [3.579, 4.984, 22.972], [8.809, 5.77, 19.826], [6.183, 0.28, 15.253], [5.382, 0.405, 20.084], [0.537, 7.111, 17.726], [7.078, 4.892, 20.784], [10.4, 5.111, 20.855], [8.825, 3.203, 19.045], [5.329, 7.571, 24.074], [1.828, 2.322, 24.076], [0.078, 8.867, 24.452], [7.58, 6.823, 16.324], [2.418, 9.977, 18.613], [7.11, 10.203, 20.907], [8.828, 0.846, 22.686], [5.474, 3.846, 20.2], [5.327, 8.819, 22.489], [5.813, 7.17, 19.218], [1.394, 10.22, 15.271], [5.329, 6.096, 22.684], [7.408, 7.481, 20.398], [7.076, 8.868, 24.448], [9.589, 7.623, 19.215], [7.078, 3.618, 24.45], [4.186, 2.139, 20.14], [0.075, 3.618, 24.447], [0.078, 4.986, 22.973], [8.829, 7.571, 24.077], [8.829, 6.098, 22.686], [1.579, 7.516, 19.48], [9.11, 1.701, 20.612], [5.346, 9.197, 18.923], [6.82, 8.425, 15.319], [10.133, 5.327, 18.163], [6.016, 3.528, 18.135], [3.118, 3.718, 12.808], [5.358, 9.214, 13.148], [8.685, 0.537, 19.023], [7.256, 2.227, 18.181], [1.524, 7.617, 15.971], [2.378, 6.142, 12.421], [2.108, 3.806, 18.959], [3.998, 10.147, 16.351], [5.77, 9.499, 16.923], [9.091, 9.906, 15.121], [7.748, 9.366, 17.465], [7.439, 6.063, 18.177], [9.173, 0.026, 16.937], [7.076, 9.57, 13.801], [7.908, 8.342, 12.547], [1.965, 0.335, 17.076], [2.728, 8.847, 20.102], [0.246, 1.363, 17.389], [0.335, 8.632, 15.079], [0.337, 7.821, 13.355], [4.446, 0.941, 14.987], [5.934, 0.812, 18.063]]}, "structure_after_r2SCAN": {"cell_angstrom": [10.5, 10.5, 30.0], "elements": "O O O O O O Si O Si Si Si O O O O O Si Si Si O O O O O O Si Si Si O O O Si O O O O Si O O O O Si O O O O Si Si O O Si Si O O Si O O O O O Si Si Si Si O O O Si O O O Si O O Hf O O Hf Hf Hf O O O Hf O O O O Hf O O O Hf O O Hf O O O O Hf O Hf O O Hf O O O O O O Hf Hf Hf O Hf Hf O O O Hf Hf O Hf O O O Hf O Hf O O O O O O O O Hf Hf O O Hf O O O O O O O Nb O O O O Nb O O O Nb Nb O Nb Ga O Nb O Ga O", "tags": "01000110010010111010110110011101111010000110111101110000110000011010101022221112112112212212212122211122122221112211111112221112121121212122221111111111111111111111111111", "positions_angstrom": [[2.609, 7.785, 8.535], [6.224, 6.274, 12.111], [5.663, 5.964, 8.752], [4.306, 8.141, 6.586], [8.296, 1.01, 6.423], [6.042, 8.591, 10.654], [8.573, 1.182, 11.737], [8.242, 5.737, 7.747], [5.286, 4.387, 8.685], [9.534, 3.846, 11.989], [10.488, 8.053, 6.7], [6.395, 3.799, 7.676], [0.989, 3.232, 16.142], [2.153, 3.563, 5.966], [5.542, 3.327, 9.908], [1.258, 9.819, 9.629], [1.944, 4.434, 12.04], [8.825, 5.439, 6.26], [1.28, 8.233, 9.337], [3.838, 4.085, 8.023], [0.426, 4.368, 12.645], [2.603, 8.372, 13.014], [0.274, 1.742, 6.256], [7.704, 1.936, 10.594], [3.645, 9.559, 11.076], [6.728, 1.001, 6.753], [0.624, 3.317, 6.501], [3.688, 9.515, 12.702], [7.781, 6.879, 10.049], [9.641, 0.179, 11.022], [6.477, 1.127, 8.381], [6.285, 1.857, 9.83], [2.202, 5.338, 17.406], [5.438, 0.757, 10.654], [5.552, 4.02, 13.14], [6.797, 8.0, 7.771], [0.671, 3.452, 9.65], [1.538, 8.068, 6.182], [9.853, 0.628, 8.451], [2.889, 5.972, 6.511], [6.051, 10.086, 6.329], [1.655, 7.304, 12.277], [0.952, 1.892, 10.006], [4.785, 4.361, 5.607], [3.398, 0.341, 13.528], [1.864, 4.238, 10.423], [4.127, 3.768, 13.865], [0.182, 0.492, 9.809], [9.567, 6.902, 5.962], [9.773, 3.905, 10.367], [5.01, 9.754, 10.238], [6.984, 7.483, 11.341], [9.976, 4.324, 5.931], [4.895, 9.647, 8.651], [7.15, 6.618, 8.564], [6.222, 2.207, 5.77], [2.882, 1.286, 16.539], [1.198, 7.499, 10.75], [7.487, 4.775, 5.497], [0.604, 3.731, 8.055], [3.409, 4.463, 6.489], [5.507, 8.925, 7.333], [6.265, 3.812, 6.056], [6.776, 5.084, 13.081], [4.304, 2.574, 14.985], [0.049, 7.833, 8.352], [9.402, 2.32, 12.509], [2.859, 7.511, 6.951], [8.177, 4.607, 12.402], [9.984, 9.557, 6.351], [7.626, 0.434, 12.814], [9.77, 0.587, 6.844], [8.7, 2.954, 22.182], [1.708, 8.206, 22.189], [6.951, 9.619, 22.667], [3.451, 0.56, 24.196], [0.303, 1.713, 19.863], [2.661, 5.324, 19.322], [2.198, 2.122, 20.35], [5.202, 1.706, 23.77], [0.039, 8.825, 17.166], [8.186, 1.263, 16.42], [3.456, 8.251, 24.147], [8.531, 8.543, 19.751], [5.51, 7.056, 17.009], [1.704, 5.484, 22.379], [6.954, 5.81, 24.191], [6.697, 1.607, 19.963], [6.952, 4.369, 22.666], [1.703, 2.956, 22.184], [7.097, 5.463, 14.616], [5.206, 2.952, 22.183], [3.452, 9.618, 22.67], [4.587, 4.852, 18.754], [8.702, 8.203, 22.185], [0.117, 2.857, 17.9], [-0.046, 5.81, 24.193], [5.201, 0.232, 22.381], [6.953, 0.561, 24.192], [3.452, 4.795, 14.928], [2.836, 3.572, 16.405], [9.978, 9.785, 20.571], [8.702, 1.707, 23.767], [3.454, 3.001, 24.141], [3.816, 6.864, 19.988], [1.705, 6.955, 23.771], [1.703, 0.233, 22.381], [-0.048, 0.561, 24.194], [3.455, 5.808, 24.192], [3.472, 9.688, 20.621], [9.398, 6.856, 15.909], [3.34, 3.882, 20.65], [-0.047, 9.62, 22.67], [3.453, 4.369, 22.665], [8.68, 5.191, 19.562], [5.955, 0.034, 15.256], [5.265, -0.135, 19.868], [0.425, 6.538, 17.479], [6.906, 4.353, 20.495], [10.34, 4.496, 20.522], [8.665, 2.737, 18.809], [5.204, 6.956, 23.767], [1.703, 1.706, 23.769], [-0.048, 8.252, 24.145], [7.427, 6.504, 16.217], [2.284, 9.506, 18.384], [7.022, 9.686, 20.608], [8.703, 0.23, 22.379], [5.316, 3.279, 19.909], [5.201, 8.204, 22.182], [5.662, 6.599, 19.006], [1.155, 9.701, 15.055], [5.204, 5.481, 22.377], [7.29, 6.952, 20.113], [6.95, 8.252, 24.142], [9.515, 6.987, 18.992], [6.953, 3.003, 24.143], [4.052, 1.565, 19.831], [-0.05, 3.003, 24.14], [-0.047, 4.371, 22.666], [8.704, 6.956, 23.77], [8.704, 5.482, 22.379], [1.456, 6.981, 19.22], [8.948, 1.162, 20.386], [5.203, 8.651, 18.744], [6.625, 8.174, 15.258], [9.985, 4.777, 17.849], [5.814, 2.94, 17.845], [3.016, 3.428, 12.711], [5.243, 9.119, 13.098], [8.528, 0.122, 18.715], [7.158, 1.743, 17.915], [1.405, 7.143, 15.738], [2.462, 5.924, 12.357], [2.043, 3.132, 18.606], [3.821, 9.404, 16.163], [5.521, 9.028, 16.763], [8.894, 9.446, 15.002], [7.812, 8.646, 17.51], [7.307, 5.505, 17.941], [9.067, -0.5, 16.828], [6.949, 9.459, 13.805], [7.79, 8.234, 12.552], [1.792, -0.259, 16.789], [2.584, 8.302, 19.829], [0.2, 0.834, 17.186], [0.134, 8.074, 14.875], [0.26, 7.386, 13.136], [4.203, 0.742, 15.095], [5.84, 0.256, 17.867]]}, "run_times": ["melt and quench of 2 cells with the learned potential PET-MAD, 64 runs (170 atoms): 2,083 to 6,668 s each on 4 vCPUs (AMD EPYC, Intel Xeon).", "r²SCAN relaxation, 128 runs (170 atoms): 102 to 1,479 s each on 16 vCPUs (AMD EPYC, Intel Xeon).", "HSE06 single point, 4 runs (170 atoms): 487 to 857 s each on 16 vCPUs (AMD EPYC, Intel Xeon)."]}